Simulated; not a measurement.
{"formula": "YPt2CuAl", "space_group": "I-4m2", "property": "relaxed structure and formation energy", "method": {"name": "r²SCAN", "program": "our DFT code", "known_error": "On alloys and other crystals with few anions or none in our tests, it missed measured formation enthalpies by 0.05 eV per atom and volumes by 1.5% on average. Its competing phases and elements may have used any of our builds. Put on one zero, their energies agreed within 0.13 meV per atom in nine of ten, but about one magnetic run in fifty ended in another state."}, "notes": ["A learned potential took the relaxation's first steps, and DFT finished it. No distortion of lower symmetry was looked for, except any that an order of spins or orbitals brings, so the crystal may be unstable against one.", "The values with spin–orbit coupling rest on a further run, with no atom moved. All the others leave it out. In our tests on six compounds, our DFT code and VASP differed by 0.01 eV per atom on average in the coupling's effect on the formation energy.", "The hull is built from a list of measured and predicted phases of these elements, in the same method. Most of those were relaxed by a learned potential and then loosely by DFT, which in a few left the potential's cell as it was.", "In our tests the cohesive energies of 22 transition metals missed by 0.4 eV per atom on average, and a compound carries its elements' errors in proportion.", "The states at the Fermi level are averaged over about 0.1 eV.", "The formation energy is relative to hcp Y (ferromagnetic in r²SCAN, unlike the real metal; the moments lower that metal by about 40 meV per Y atom), fcc Pt, fcc Cu and fcc Al.", "Our list of phases has no other structure of this formula, so none was compared."], "structure": {"cell": {"a": 3.798, "c": 12.275}, "sites": [["Y", "2a", 0, 0, 0], ["Pt", "4e", 0, 0, 0.389], ["Cu", "2c", 0, 0.5, 0.25], ["Al", "2d", 0, 0.5, 0.75]], "relaxed_in": "r²SCAN", "before_relaxation": {"source": "a calculated one from the Alexandria database", "space_group": "I-4m2", "cell": {"a": 3.814, "c": 12.45}, "sites": [["Y", "2a", 0, 0, 0], ["Pt", "4e", 0, 0, 0.3899], ["Cu", "2c", 0, 0.5, 0.25], ["Al", "2d", 0, 0.5, 0.75]]}}, "values": {"formation_energy_eV_per_atom": -0.938, "energy_above_hull_meV_per_atom": 86, "cohesive_energy_eV_per_atom": 5.53, "band_gap_eV": 0.0, "states_at_fermi_level_per_eV_per_atom": 0.4, "unenhanced_sommerfeld_coefficient_mJ_per_K2_per_mol_of_atoms": 0.95, "density_g_per_cm3": 10.68, "volume_Å3_per_atom": 17.71, "magnetic_order": "none", "formation_energy_with_spin_orbit_eV_per_atom": -0.916, "band_gap_with_spin_orbit_eV": 0.0, "states_at_fermi_level_with_spin_orbit_per_eV_per_atom": 0.41, "dimensions_of_bonding": 3, "is_polar": false, "nearest_neighbours_Å": {"Pt–Al": 2.55, "Pt–Cu": 2.55, "Y–Pt": 3.01}, "neighbours": {"Y": "8 Pt at 3.01 Å [distorted cube]", "Pt": "2 Cu at 2.55 Å, 2 Al at 2.55 Å, 1 Pt at 2.73 Å and 4 Y at 3.01 Å", "Cu": "4 Pt at 2.55 Å and 4 Al at 2.69 Å", "Al": "4 Pt at 2.55 Å and 4 Cu at 2.69 Å"}, "shortest_distances_of_other_pairs_Å": {"Y–Cu": 3.61, "Y–Al": 3.61, "Y–Y": 3.8, "Cu–Cu": 3.8, "Al–Al": 3.8}, "lowest_mixture_of_other_formulas": [{"formula": "YPt3Al2", "space_group": "P6_3/mmc", "share_of_atoms": 0.6, "formation_energy_eV_per_atom": -1.257, "structure_is_from": "OQMD"}, {"formula": "YPt", "space_group": "Pnma", "share_of_atoms": 0.2, "formation_energy_eV_per_atom": -1.351, "structure_is_from": "the Materials Project"}, {"formula": "Cu", "share_of_atoms": 0.2}], "energy_above_that_mixture_meV_per_atom": 86}, "notes_on_the_results": {"notes": ["No lower state came from starting with parallel spins."]}, "run_times": {"relaxation_and_ground_state": ["The learned potential PET-MAD, first guess at the structure, which DFT may not use (5 atoms): 12 s on 4 vCPUs (AMD EPYC).", "Our DFT code, r²SCAN single point, 5 runs (5 atoms): from 9 s (400 k-points, light settings) to 19 s (400 k-points, spin-polarised, light settings) on 4 vCPUs (Intel Xeon), summing to 69 s.", "Our DFT code, r²SCAN relaxation (5 atoms, 400 k-points, 6 steps): 19 s on 4 vCPUs (Intel Xeon).", "Our DFT code, r²SCAN single point with band energies (5 atoms, 512 k-points, bands at 210 k-points): 21 s on 4 vCPUs (Intel Xeon).", "Our DFT code, r²SCAN single point with density of states (5 atoms, 243 k-points, 1,944-point k-mesh for the density of states): 19 s on 4 vCPUs (Intel Xeon).", "Our DFT code, r²SCAN+SOC single point with density of states (5 atoms, 243 k-points, 1,944-point k-mesh for the density of states): 13 s on 16 vCPUs (AMD EPYC).", "Together these used 13 vCPU-minutes."]}}